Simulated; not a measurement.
{"formula": "FeNiP", "space_group": "P-62m", "property": "core-level shift in X-ray photoemission", "of": {"line": "Ni 2p", "reference": "NiAl, in space group 221"}, "method": {"name": "r²SCAN without spin–orbit coupling, with a core electron lifted to the Fermi level on one atom in a supercell of 72 atoms, and the valence electrons relaxed (ΔSCF). Our own script subtracts the reference crystal's result", "program": "VASP 6.6.1", "known_error": "Our only tests on magnets were ten lines of Fe, Co, Ni, NiO, Co₃Sn₂S₂, CuBi₂O₄ and VN (to which r²SCAN gives moments), of which divalent Cu's lay 1.5 eV below the measured one, and the others from 0.7 below to 0.4 above, while in ionic oxides without moments most lines were about 1 eV too high."}, "notes": ["The spins were started in the crystal's antiferromagnetic order. The reference, NiAl, is calculated with no moments allowed, so any shift includes what the moments themselves do.", "A positive shift is a higher binding energy than the reference's. The initial-state part is from the level's depth in the ground state, and the screening part is positive where the hole is screened less well than in the reference. Satellites, vibrations and surfaces are left out.", "The level's depth is from the crystal's own cell, and the screening part from two runs of the supercell with the same settings, with the hole and without. There the hole's atom is a species of its own, and the others may have softer PAW files.", "The reference was calculated at its measured structure.", "The remaining notes are on the crystal's structure and ground state.", "A real form can lie above another if it is made at high pressure or temperature. DFT can also misrank two forms, as r²SCAN puts rutile above anatase, and hcp Co above bcc.", "r²SCAN puts the magnetic metals Cr, Fe and Co too low in energy beside many of their compounds, so one that has been made can seem unstable, most of all where that element is among its competing phases.", "r²SCAN can give a metal moments that are too large, or that the real one lacks, and can choose the wrong order."], "caution": "The crystal's structure or ground state is in some doubt; see the notes after the results.", "structure": {"cell": {"a": 5.809, "c": 3.464}, "sites": [["Fe", "3f", 0.4056, 0, 0], ["Ni", "3g", 0.7452, 0, 0.5], ["P", "1a", 0, 0, 0], ["P", "2d", "1/3", "2/3", 0.5]], "relaxed_in": "r²SCAN", "starting_structure": "a calculated one from the Materials Project"}, "values": {"binding_energy_from_the_fermi_level_eV": 853.31, "binding_energy_shift_eV": 0.51, "initial_state_part_eV": 0.58, "screening_part_eV": -0.07, "counted_from": "the Fermi level", "reference_counted_from": "the Fermi level"}, "ground_state": {"method": "r²SCAN", "program": "our DFT code", "energy_above_hull_meV_per_atom": 12, "magnetic_order": "antiferromagnetic"}, "notes_on_the_results": {"notes": ["The remaining notes are on the crystal's structure and ground state.", "The crystal lies 12 meV per atom above another structure of this formula, one built by analogy with a form of FeCoP, in space group Pnma.", "In its magnetic order, a distortion strains the crystal by up to 0.4% and shifts atoms by up to 0.02 Å, which is averaged out in the structure that is given."]}, "run_times": {"this_property": ["VASP, r²SCAN ground state with its core levels, 2 runs: 33 s (2 atoms, 8,788 k-points) and 24 min (18 atoms, 448 k-points, spin-polarised) on 16 vCPUs.", "VASP, r²SCAN ΔSCF core-level binding energy from a ground state and a core-hole run, 2 runs: 3.7 min (32 atoms, 4×4×4 k-mesh) and 67 min (72 atoms, 32 k-points, spin-polarised) on 16 vCPUs (AMD EPYC).", "Together these used 25 vCPU-hours.", "Its runs, timed or not, include those on its reference."]}}